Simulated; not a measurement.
{"formula": "Sc3TiAs4", "space_group": "Cmmm", "property": "orbital make-up of the electronic states", "method": {"name": "r²SCAN, with Löwdin's projections of the states", "program": "our DFT code", "known_error": "In our tests on 61 crystals, our DFT code and VASP agreed within 0.05 eV on a centre and 1 point on a share nine times in ten, but another choice of orbitals often changes a share by 10 to 60% of itself, and typically moves a centre by 0.1 eV, or by 0.3 for an early metal's d and 0.7 for a metal's p."}, "notes": ["Our DFT code projects the states on free atoms' orbitals, made orthogonal by Löwdin's method, and our own script averages over energy, so counts and shares are approximate.", "A shell's centre is the mean energy of the middle 80% of its filled states, over all its element's atoms, and its marks are the means around their 10% and 90% points. Its count includes its share of the bonds, so a formally empty shell has one too.", "Energies are from the Fermi level, and states are counted down to −17 eV. A shell may have gaps between its marks, so its centre is a mean and needn't be a level. Weight in a distant band can pull a mark far out, and the centre too.", "Densities of states are of both spins, and are converged to about 5%, except beside narrow peaks and in dips. Those at the Fermi level are averaged over about 0.1 eV, so beside a steep edge they take in its tail.", "The rest of the states lies in shells that aren't named, such as most elements' outer s, or in no orbital, as between the atoms. Most metals' empty p shells aren't projected on, so their neighbours' counts and shares take in part of that weight.", "The d shell of Sc is wide enough to take in part of the neighbours' states, so its weight in the filled states and at the Fermi level can be too high."], "values": {"filled_shells": {"Sc 3d": {"electrons_per_atom": 1.8, "centre_eV": null, "lower_mark_eV": null, "upper_mark_eV": -1.1}, "Ti 3d": {"electrons_per_atom": 2.8, "centre_eV": -2.68, "lower_mark_eV": -6.1, "upper_mark_eV": -0.4}, "As 4s": {"electrons_per_atom": 1.6, "centre_eV": -11.27, "lower_mark_eV": -12.0, "upper_mark_eV": -10.2}, "As 4p": {"electrons_per_atom": 4.0, "centre_eV": -3.23, "lower_mark_eV": -4.8, "upper_mark_eV": -1.8}}, "states_at_the_fermi_level_per_eV_per_atom": 0.32, "mean_states_per_eV_per_atom_in_ranges_from_the_fermi_level": {"−1.5 to 0 eV": 0.18, "−0.3 to 0 eV": 0.25, "0 to 0.3 eV": 0.47, "0 to 1.5 eV": 0.81}, "shares_at_the_fermi_level_percent": {"Ti 3d": 49, "Sc 3d": 32, "As 4p": 14, "As 4s": 1, "the rest": 4}, "states_at_the_fermi_level_per_eV_per_atom_of_its_element": {"Sc 3d": 0.27, "Ti 3d": 1.26, "As 4s": 0.003, "As 4p": 0.088}}, "structure": {"cell": {"a": 7.645, "b": 10.766, "c": 3.804}, "sites": [["Sc", "2a", 0, 0, 0], ["Sc", "4f", 0.25, 0.25, 0.5], ["Ti", "2b", 0.5, 0, 0], ["As", "4h", 0.2592, 0, 0.5], ["As", "4i", 0, 0.2548, 0]], "relaxed_in": "r²SCAN", "starting_structure": "a calculated one from the Alexandria database"}, "ground_state": {"method": "r²SCAN", "program": "our DFT code", "energy_above_hull_meV_per_atom": 32, "magnetic_order": "none"}, "notes_on_the_results": {"notes": ["Part of Sc 3d lies far down, among the s bands, which pull its lower mark down to −8.0 eV, and can pull its centre too, which comes out at −2.92 eV, so neither is given as a value.", "Within 1.5 eV of the Fermi level the density of states, per eV and atom and averaged over about 0.1 eV, is highest (1.69) at the upper end of that range. Within 1.5 eV of the Fermi level it is lowest (0.11) at −0.75 eV."]}, "run_times": {"this_property": ["Our DFT code, r²SCAN single point with density of states (8 atoms, 324 k-points, 2,057-point k-mesh for the density of states): 22 s on 16 vCPUs (AMD EPYC)."]}}